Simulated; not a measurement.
{"formula": "Cs2RbInP2", "space_group": "Ibam", "property": "doping limits", "method": {"name": "r²SCAN+rVV10 supercells of the charged native defects, at one k-point, corrected for their size, and set against HSE06's band edges", "program": "VASP 6.6.1, with our DFT code for the band edges and the permittivity, and pydefect 0.10.1 for the correction", "known_error": "Where two crystals' limits differed by 0.75 eV or more, the one with the lower value had reached the higher measured carrier density in 26 of 26 p-type pairs, mostly against three oxides, and 36 of 47 n-type ones, and in wide gaps the limits can be too hopeful by 0.7 eV or more."}, "notes": ["A limit is the Fermi level at which the first of these native defects costs nothing, and says nothing of whether a dopant dissolves or is shallow.", "The remaining notes are on the crystal's structure and ground state.", "The gap in r²SCAN+rVV10 is typically 20 to 30% too narrow, by our tests."], "structure": {"cell": {"a": 7.793, "b": 15.658, "c": 6.931}, "sites": [["Cs", "8j", 0.2345, 0.3218, 0], ["Rb", "4a", 0, 0, 0.25], ["In", "4b", 0.5, 0, 0.25], ["P", "8j", 0.1808, 0.5909, 0]], "relaxed_in": "r²SCAN+rVV10", "starting_structure": "a calculated one from the Alexandria database"}, "values": {"host_band_gap_eV": 1.55, "p_type_limit_above_valence_band_eV": null, "n_type_limit_below_conduction_band_eV": -0.19, "growth_for_these_limits": "the best for each doping"}, "ground_state": {"method": "r²SCAN+rVV10", "program": "our DFT code", "energy_above_hull_meV_per_atom": 0, "magnetic_order": "none"}, "notes_on_the_results": {"notes": ["The limits are from vacancies of Cs, Rb, In and P; interstitial Cs, Rb, In and P; the antisites P on Cs, P on Rb, P on In, Cs on P, Rb on P, In on Cs, In on Rb, Rb on In and In on P. Net charges are in brackets, with any spin. With its electrons paired, each is taken at its usual charges, or, if it has none, at growing charges of both signs, up to one that is too great for it, and beyond 4 only as far as its ions' full charges lead. Unpaired electrons are tried where one of those states has a level for them. A listed state needn't be the defect's stable one anywhere in the gap, and at a high charge may include carriers that the host traps beside it. The supercell has 48 atoms, and its images lie 10.4 Å apart. There, at one mean-value k-point, away from Γ, VASP relaxed 108 defect structures with PBEsol, and then, with r²SCAN+rVV10, each defect's best at each charge that it held. A relaxation stops, often at its first step in the second functional, once it is predicted to gain under 4 meV more in the first or 8 meV in the second, and that gain is counted. One that runs out of steps may have up to 50 meV left. The size correction (after Kumagai and Oba) uses a static permittivity of 9.5 to 14.1 by axis.", "Aligned by the mean electrostatic potential, HSE06's valence-band top lies 0.30 eV below r²SCAN+rVV10's, and its conduction-band bottom 0.11 eV above r²SCAN+rVV10's, whose gap is 1.14 eV with the supercell's settings. The chemical potentials are bounded by the crystal's competing phases, calculated in our DFT code with r²SCAN+rVV10 at 0 K. Any lower form of its own formula is ignored.", "p-type limit: not settled, since the whole cell rearranged around one form of Cs on P (4+) and one form of Rb on P (4+), which might pin first. The structures that did settle put it at −0.10 eV or more, counted from the valence-band top into the gap. Only with the Fermi level at that value would the P vacancy (2+, spin 1/2), P on In (2+) and In on Rb (2+) cost nothing. This is with chemical potentials, counted from the elements at 0 K, of −0.45 eV for Cs, −0.40 eV for Rb, −0.40 eV for In and −0.79 eV for P, in equilibrium with solid RbInP (structure by analogy). The limit depends on how stable solid RbInP really is, for which only a predicted structure was used.", "In that growth, with the Fermi level at the valence-band top, the formation energies, in the order in which the donors would pin it, are 0.19 eV for the P vacancy (2+, spin 1/2), 0.19 eV for P on In (2+), 0.19 eV for In on Rb (2+), 0.39 eV for the P vacancy (3+), 0.19 eV for interstitial Rb (+), 0.46 eV for interstitial P (2+, spin 1/2), 0.69 eV for interstitial P (3+), 0.74 eV for Cs on P (3+, spin 1/2), 0.50 eV for P on Rb (2+), 0.80 eV for Rb on P (3+, spin 1/2), 0.29 eV for interstitial Cs (+), 1.54 eV for Cs on P (4+), 1.58 eV for Rb on P (4+), 0.41 eV for the P vacancy (+), 0.43 eV for P on Rb (+, spin 1/2), 0.99 eV for Rb on P (2+), 1.03 eV for interstitial In (2+, spin 1/2), 1.58 eV for interstitial In (3+), 1.12 eV for Cs on P (2+), 0.62 eV for interstitial P (+), 0.64 eV for In on Rb (+, spin 1/2), 1.48 eV for P on Cs (2+), 0.77 eV for interstitial In (+), 1.23 eV for P on In (+, spin 1/2), 1.31 eV for In on Cs (+, spin 1/2), 1.47 eV for P on Cs (+, spin 1/2), 1.93 eV for Rb on P (+, spin 1/2) and 2.14 eV for Cs on P (+, spin 1/2). Where a defect costs more at a greater charge, by these energies it never takes that charge with the Fermi level in the gap. Around the P vacancy (2+, spin 1/2), its 2 nearest In (at first 2.65 Å away) move about 0.2 Å outwards.", "n-type limit: −0.19 eV, counted from the conduction-band bottom into the gap, and so inside the band. Only with the Fermi level there would the Rb vacancy (−) cost nothing. By HSE06's edges that is too near the edge to tell whether n-type doping is hindered. This is in the growth that favours n-type doping most, with chemical potentials, counted from the elements at 0 K, of −0.17 eV for Cs, −0.07 eV for Rb, −0.41 eV for In and −1.24 eV for P, in equilibrium with solid Cs₂In₃ from the Materials Project, solid Cs₆InP₃ (structure by analogy) and solid Rb₆InP₃ (structure by analogy). The limit depends on how stable solid Cs₆InP₃ and solid Rb₆InP₃ really are, for which only a predicted structure was used.", "In that growth, with the Fermi level at the conduction-band bottom, the formation energies, in the order in which the acceptors would pin it, are 0.19 eV for the Rb vacancy (−), 0.98 eV for Rb on In (2−), 1.10 eV for P on Cs (2−), 0.62 eV for the Cs vacancy (−), 1.88 eV for the In vacancy (3−), 1.48 eV for P on Rb (2−), 1.60 eV for In on P (2−), 1.00 eV for In on P (−, spin 1/2), 2.03 eV for the In vacancy (2−, spin 1/2), 2.09 eV for the P vacancy (2−, spin 1/2), 1.15 eV for interstitial P (−), 1.56 eV for P on Cs (−, spin 1/2), 1.60 eV for the P vacancy (−), 1.60 eV for Rb on In (−, spin 1/2), 1.61 eV for P on Rb (−, spin 1/2), 4.23 eV for Rb on P (2−), 4.26 eV for Cs on P (2−), 3.28 eV for Cs on P (−, spin 1/2) and 3.32 eV for Rb on P (−, spin 1/2). Where a defect costs more at a greater charge, by these energies it never takes that charge with the Fermi level in the gap. Around the Rb vacancy (−), its 4 nearest P (at first 3.35 Å away) move about 0.05 Å outwards, its 2 nearest Rb (at first 3.47 Å away) move about 0.3 Å inwards, its 4 nearest Cs (at first 3.88 Å away) move about 0.25 Å inwards, and its 2 nearest In (at first 3.90 Å away) move about 0.05 Å outwards.", "P on Cs (4+), P on Cs (3+), P on Rb (4+), P on Rb (3+) and In on Cs (2+) are left out, since each doesn't hold that charge here, and takes electrons from the valence band or from distant atoms. The P vacancy (3−), interstitial P (3−), interstitial P (2−), P on Cs (4−), P on Cs (3−), P on Rb (4−), P on Rb (3−), Cs on P (4−), Cs on P (3−), Rb on P (4−) and Rb on P (3−) are left out, since each doesn't hold that charge here, and gives electrons to the conduction band or to distant atoms. Whether a defect holds a charge was tested only in PBEsol or r²SCAN, so a state that is left out might be held with the Fermi level between r²SCAN's band edge and HSE06's. The n-type limit lies beyond r²SCAN's own band edge, so such a state could pin the Fermi level sooner. A hole or an electron in a wide orbital that is made of a band's own states is taken to move with that band's edge from r²SCAN to HSE06. The formation energies above include that change, which is 0.60 eV for interstitial In (3+), 0.30 eV for interstitial In (2+, spin 1/2), 0.30 eV for In on Cs (+, spin 1/2), 0.23 eV for Cs on P (2−) and 0.23 eV for Rb on P (2−)."]}, "run_times": {"this_property": ["Our DFT code, r²SCAN single point, 2 runs (12 atoms): 11 s (24 k-points) and 16 s (96 k-points) on 4 vCPUs (Intel Xeon).", "Our DFT code, r²SCAN single point with band energies, 3 runs (12 atoms): from 14 s (48 k-points, bands at 4 k-points) to 22 s (24 k-points, bands at 30 k-points) on 4 vCPUs (Intel Xeon), summing to 52 s.", "Our DFT code, HSE06 single point with band energies (12 atoms, 32 k-points, bands at 2 k-points): 1.7 min on 16 vCPUs (AMD EPYC).", "Our DFT code, r²SCAN DFPT Γ-point phonons, permittivity and Born charges with their ground state (12 atoms, 48 k-points, further k-points of its own for the field's response): 43 s on 16 vCPUs (AMD EPYC).", "pydefect, finite-size charge corrections, 155 runs: 2 to 5 s each on 4 vCPUs, summing to 7.4 min.", "Its runs, timed or not, include those on the perfect crystal, and any on an element, but not those behind its hull of competing phases."]}}